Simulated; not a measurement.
{"film": "amorphous Ga–Zn oxide (Ga:Zn = 1:5)", "defect": "an oxygen vacancy", "method": "Plane-wave PAW DFT in VASP 6.6.1, with the potentials In_d, Ga_d_GW, Zn, O and H, at 450 eV, in a periodic amorphous cell of about 72 metal atoms, made self-consistent at the one k-point (¼, ¼, ¼). Each run begins with a rough one in PBEsol, which in a charged cell gives a BRMIX warning, as it starts from neutral atoms. Every run is a single point at a structure that r²SCAN relaxed in our DFT code, in a cell that a learned potential had quenched. A defect's structure is a minimum from a search about one site. It needn't be the lowest there, nor its charge the stable one. The cell has one defect for about 100 O, and a uniform background cancels any charge. Its O are matched to the perfect film's by the least movement, which also names any vacant site, and a distance from the defect is from the nearest of that site and its H. The O K edge is the absorption of X-rays by one O's 1s electron, in the dipole approximation, as the mean of three polarisations. The cell is made self-consistent, without spin, with a whole 1s electron or half of one taken from that O and from the cell, in the meta-GGA r²SCAN or LAK. With that density held, the empty levels are found at four special k-points. A line's energy is its level, plus the cost in total energy of the whole hole in the same functional, plus one constant for each method, which puts crystalline ZnO's highest peak at 537.6 eV, the median of seven published spectra, which span 1.1 eV. Lines are Gaussians, 1 eV wide at half height, and there are no vibrations or excitations of a second electron. Everything is for 528 to 548 eV. The edge is where the cross-section first reaches 0.25 Mb, the mean energy is weighted by it, and a peak is a maximum that stands out by 3% of the highest. An initial-state shift is the depth of r²SCAN's 1s level with no hole, less the mean in the perfect cell. For that, the levels of the half of the atoms that lie furthest from the defect are aligned with the perfect cell's. The O is the hydroxyl's, or at a vacancy the one within 4 Å whose level the vacancy changes most, up or down. It's compared with the O at the same site of the perfect film. A film's spectrum would be the mean over all its O. In, Ga and Zn count as bonded to O within 2.65, 2.35 and 2.5 Å, and to H within 2.45, 2.2 and 2.25, and H to O within 1.3.", "film's_making": "The film is modelled by 7 cubic, periodic and stoichiometric cells of 150 atoms, with no surface and no hydrogen of their own. A learned potential cooled each from a melt, at 30 K/ps from 1,900 to 700 K, at no pressure. Most compositions were cooled more slowly, but those like this one then tend to crystallise. 1 more of this film's cells was dropped for beginning to crystallise. r²SCAN relaxed the cells to zero pressure, though a cube keeps a shear stress of about 1 GPa, and aged them: it put a vacancy (neutral, and +2) or a proton at each O, or a hydride beside each metal atom, relaxed, undid that and relaxed again, and kept any form that was over 0.04 eV lower with no O–O or metal–metal bond. A wider search can still find lower ones. A sputtered or ALD film isn't made so, and its structure may differ.", "known_errors": "At three sites in r²SCAN with a whole hole, a 3×3×3 mesh in place of the four k-points changed the cross-section by 1% on average, and moved the edge and peaks by at most 0.1 eV, though a faint peak can come or go. No larger cell was tried, and no second code has repeated a spectrum.", "lab_check": "Six measured peaks of crystalline β-Ga₂O₃, In₂O₃ and Mg(OH)₂ were compared with our nearest ones. On the scale that we had fixed beforehand, from the highest peaks of ZnO and MgO, r²SCAN's with a whole hole were 1.0 eV off on average, or 30% of the peaks' spacing, which misses our bar of 15%. That matched different peaks of MgO, so after seeing the spectra we set the scale here on ZnO alone. On it the miss is 0.5 eV (15%) with a whole hole in either functional, which is no fresh test. Half a hole does as well on the oxides, but gives no separate first peak in the hydroxide. The heights weren't checked, and we found no measured spectrum of a film like these or of a defect.", "series": "O K edges: oxygen vacancies in amorphous Ga–Zn oxide (Ga:Zn = 1:5)", "cell": {"name": "cell 2, site 108", "atoms_with_no_defect": "Ga12 Zn60 O78", "side_Å": 12.43, "film's_density_g/cm³": 5.27}, "charge": "0", "metals_about_the_vacant_site_in_the_perfect_film": "Zn4", "atoms_within_4_Å_of_the_defect_or_described_below,_by_their_numbers_in_this_cell,_xyz_in_Å": "the vacant site: 0.00 0.00 0.00; Zn 16: -0.38 -1.27 -0.75; Zn 69: 1.57 0.30 -0.08; Zn 43: 0.12 0.93 -2.05; O 108: -1.48 -1.58 0.89; Zn 20: -0.05 -0.91 2.19; O 117: 1.80 -0.05 1.89; O 77: -1.29 -0.68 -2.42; O 81: 0.22 -3.17 -0.87; O 100: -3.39 0.45 -0.44; O 93: 3.17 1.44 0.09; O 146: 0.94 -2.57 2.26; Zn 63: -3.38 -1.01 0.74; O 148: -0.30 2.81 -2.41; Zn 14: 1.55 -3.34 0.57; Zn 27: 2.43 1.74 2.31; O 123: 0.66 2.51 2.79; O 127: -0.99 3.69 0.23; O 132: 1.52 1.05 -3.42; Zn 33: -1.40 -3.45 1.15; O 114: -1.08 -0.33 3.73; Zn 48: -3.26 -0.13 -2.26; Zn 17: -0.86 1.58 3.55; O 90: 2.83 -2.06 -1.93", "O": "atom 146", "is": "the most changed O within 4 Å", "neighbours_(and_how_many_O_each_metal_has)": "Zn at 1.93 Å (4 O), Zn at 1.94 Å (4 O), Zn at 1.96 Å (4 O), Zn at 2.06 Å (5 O)", "from_the_defect_Å": 3.55, "in_the_perfect_film": "Zn at 1.95 Å (4 O), Zn at 1.95 Å (4 O), Zn at 1.98 Å (4 O), Zn at 2.06 Å (5 O)", "moved_from_there_Å": 0.41, "initial-state_shift_in_r²SCAN_eV": -0.46, "of_which_the_change_from_the_perfect_film_eV": -0.46, "absorption_in_the_perfect_film": {"cross-section_in_Mb_at_every_0.5_eV_from_528_eV": {"r²SCAN, whole hole": "0.00 0.00 0.00 0.00 0.00 0.00 0.02 0.10 0.24 0.42 0.60 0.75 0.88 0.93 0.91 0.85 0.80 0.85 0.99 1.04 0.89 0.73 0.66 0.60 0.53 0.48 0.47 0.50 0.55 0.53 0.44 0.37 0.34 0.35 0.35 0.32 0.32 0.33 0.34 0.31 0.29", "r²SCAN, half a hole": "0.00 0.00 0.00 0.00 0.00 0.03 0.08 0.17 0.28 0.41 0.53 0.68 0.84 0.88 0.87 0.84 0.87 0.98 1.17 1.23 1.10 0.95 0.86 0.78 0.69 0.62 0.63 0.71 0.76 0.66 0.53 0.44 0.44 0.45 0.41 0.38 0.39 0.40 0.38 0.36 0.33", "LAK, whole hole": "0.00 0.00 0.00 0.00 0.00 0.01 0.04 0.13 0.27 0.44 0.61 0.74 0.87 0.94 0.91 0.82 0.77 0.84 0.97 0.97 0.81 0.69 0.64 0.58 0.51 0.46 0.46 0.49 0.53 0.49 0.40 0.34 0.32 0.34 0.34 0.31 0.30 0.32 0.33 0.31 0.29"}, "peaks_in_eV_(and_Mb)": {"r²SCAN, whole hole": "534.5 (0.94), 537.3 (1.05), 542.1 (0.56)", "r²SCAN, half a hole": "534.6 (0.88), 537.3 (1.23), 541.9 (0.77)", "LAK, whole hole": "534.6 (0.94), 537.2 (1.00), 542.0 (0.53), 547.0 (0.33)"}, "edge_eV": {"r²SCAN, whole hole": 532.03, "r²SCAN, half a hole": 531.86, "LAK, whole hole": 531.93}, "mean_energy_eV": {"r²SCAN, whole hole": 538.59, "r²SCAN, half a hole": 538.9, "LAK, whole hole": 538.51}}, "absorption_with_the_defect": {"cross-section_in_Mb_at_every_0.5_eV_from_528_eV": {"r²SCAN, whole hole": "0.00 0.00 0.00 0.00 0.00 0.01 0.05 0.14 0.27 0.37 0.44 0.53 0.70 0.85 0.85 0.76 0.79 0.89 0.94 0.90 0.90 0.91 0.87 0.78 0.70 0.65 0.59 0.53 0.49 0.45 0.41 0.39 0.39 0.41 0.40 0.36 0.33 0.30 0.28 0.25 0.26", "r²SCAN, half a hole": "0.00 0.00 0.00 0.00 0.01 0.05 0.12 0.23 0.30 0.34 0.39 0.52 0.69 0.79 0.77 0.79 0.84 0.89 0.95 0.99 1.03 1.06 1.05 1.01 0.96 0.88 0.79 0.73 0.64 0.57 0.52 0.51 0.54 0.53 0.49 0.44 0.40 0.34 0.30 0.30 0.30", "LAK, whole hole": "0.00 0.00 0.00 0.00 0.00 0.02 0.07 0.17 0.28 0.36 0.42 0.54 0.71 0.84 0.82 0.73 0.77 0.87 0.89 0.83 0.86 0.88 0.84 0.76 0.68 0.62 0.56 0.51 0.47 0.42 0.39 0.37 0.38 0.40 0.39 0.35 0.32 0.30 0.27 0.25 0.26"}, "peaks_in_eV_(and_Mb)": {"r²SCAN, whole hole": "534.7 (0.88), 537.0 (0.94)", "r²SCAN, half a hole": "538.6 (1.06), 544.2 (0.54)", "LAK, whole hole": "534.7 (0.86), 536.8 (0.90), 538.4 (0.88), 544.6 (0.41)"}, "edge_eV": {"r²SCAN, whole hole": 531.92, "r²SCAN, half a hole": 531.64, "LAK, whole hole": 531.87}, "mean_energy_eV": {"r²SCAN, whole hole": 538.79, "r²SCAN, half a hole": 539.11, "LAK, whole hole": 538.75}}, "change_from_the_perfect_film_eV": {"edge": {"r²SCAN, whole hole": -0.11, "r²SCAN, half a hole": -0.22, "LAK, whole hole": -0.06}, "mean energy": {"r²SCAN, whole hole": 0.2, "r²SCAN, half a hole": 0.21, "LAK, whole hole": 0.24}}, "run_times": ["r²SCAN ground state, with core levels and field gradients, in VASP, 2 runs (149 to 150 atoms): 541 to 635 s each on 16 vCPUs (AMD EPYC).", "r²SCAN single point with a core hole, and its absorption at that density, in VASP, 2 runs (149 to 150 atoms): 1,170 to 1,498 s each on 16 vCPUs (AMD EPYC).", "r²SCAN single point with half a core hole, and its absorption at that density, in VASP, 2 runs (149 to 150 atoms): 1,726 to 1,817 s each on 16 vCPUs (AMD EPYC).", "LAK single point with a core hole, and its absorption at that density, in VASP, 2 runs (149 to 150 atoms): 1,356 to 1,440 s each on 16 vCPUs (AMD EPYC, Intel Xeon).", "LAK ground state, with core levels and field gradients, in VASP, 2 runs (149 to 150 atoms): 456 to 816 s each on 16 vCPUs (AMD EPYC, Intel Xeon)."]}